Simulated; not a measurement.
{"material": "amorphous SiO₂/largely crystalline HfO₂ with an oxide layer of 50% In and 50% Th", "family": "dipole layers between amorphous silica and largely crystalline hafnia", "design": {"dopant": "Th", "codopant": "In", "share": 50}, "added_cations_1e14_per_cm2": {"In": 3.63, "Th": 3.63}, "method": "Learned potentials made this structure. NEP89 quenched the two films, and PET-MAD relaxed them, and then, with every mass set to 25 u, melted the middle of the stack at 5000 K, held it at 3200 K for 4.5 ps, cooled it to 1400 K in 9 ps and then to 100 K, and relaxed it. r²SCAN at 500 eV (PAW, Γ point, dipole correction) then relaxed it for up to 12 steps, towards 0.12 eV/Å. Atoms tagged 0 stayed where the potentials put them, and those tagged 2 moved as one body. The undoped stacks' and crystalline oxides' values were calculated beforehand in the DFT code, with the same PAW files. A threshold shift is the vacuum step of a blank, which is the same stack with a layer of HfO₂, less this stack's.", "check_against_measurements": "This method missed its check: for six elements, differences between mean shifts were 0.32 V off, where 0.25 was allowed and predicting no change gives 0.44. That supports a large change's direction, and not its size. The other quantities are unchecked. No measured shift was compared for In. No measured shift was compared for Th.", "limits": "There is no silicon channel, gate metal or fixed charge, and the layer was put at the interface by hand. The potentials have no explicit long-range electrostatics. PET-MAD's energies favour large dipoles more than r²SCAN's do, so it probably exaggerates differences between layers. The slab's free faces can set its gap. The melt's height is fixed by an assumed volume for each oxide, which the added thickness mostly repeats.", "note": "This is one small glass. Its step scatters from glass to glass by 0.6 to 1.2 V, depending on the layer, so only the mean of many is a prediction. A state's shares are as the DFT code divides it among the atoms, and another division would give other shares.", "zero_of_the_shifts": "The blank only adds HfO₂ to HfO₂, which should shift nothing, yet its vacuum step lies 0.26 ± 0.05 V from that of the stack with no layer, for an unknown cause. So the zero of these shifts is unsure by about that much, and those from the blank were mostly more negative than the measured ones. This layer's mean shift is negative from the blank and positive from the stack with no layer, so the calculation doesn't show which way it moves a threshold.", "threshold_shift_of_all_cells_V": {"mean": -0.2, "standard_error": 0.065, "cells": 126, "mean_from_the_stack_with_no_layer": 0.063}, "r2SCAN": {"vacuum_step_hafnia_less_silica_eV": -2.78, "slab_gap_eV": 3.292, "highest_filled_state_shares": {"Si": 0.03, "O": 0.96, "Hf": 0.0, "In": 0.01, "Th": 0.01}, "lowest_empty_state_shares": {"Si": 0.01, "O": 0.52, "Hf": 0.14, "In": 0.3, "Th": 0.03}, "threshold_shift_V": 1.272, "largest_force_left_eV_per_angstrom": 0.077, "dopants": {"In": {"effective_coordination_number": 4.54, "oxygen_bond_angstrom": 2.127, "share_of_its_oxygens_on_Si": 0.37, "share_of_its_oxygens_on_Hf": 0.53}, "Th": {"effective_coordination_number": 5.31, "oxygen_bond_angstrom": 2.315, "share_of_its_oxygens_on_Si": 0.4, "share_of_its_oxygens_on_Hf": 0.55}}, "Si_O_Si_bridges": 41, "oxygens_on_one_Si": 14, "O_O_bonds": 0}, "structure_from_the_learned_potentials": {"cell_angstrom": [10.5, 10.5, 30.0], "elements": "Si O O O O O O Si O Si O O Si O Si Si O O O O O O O Si O Si Si Si O Si O O Si O Si O O O Si Si O O O O O O Si Si O O O O O O Si Si O O O O O Si Si O O O O Si O Si O Si O Hf Hf O Hf Hf Hf O O Hf Hf O O Hf Hf O Hf O O O O O O O Hf O Hf Hf O O O Hf O O O O O O Hf O O Hf O O O Hf O O O Hf O O O Hf O Hf O O O O O O O Hf Hf O Hf Hf O O O O O O O O O O In In O O Th O Th O O Th O In In O O Th", "tags": "0001010101010001011001101010100111000001011010011110001100101100101111101222212122212212112121222111122122112211111112222221122111212121122121111111111111111111111111", "positions_angstrom": [[4.192, 7.309, 6.492], [10.113, 2.678, 7.168], [5.676, 0.878, 5.37], [1.351, 3.863, 13.122], [7.445, 2.252, 6.876], [0.777, 6.624, 13.031], [2.158, 2.069, 6.647], [5.67, 9.807, 11.216], [2.629, 6.923, 6.265], [1.588, 2.269, 12.882], [1.363, 6.406, 8.593], [1.444, 7.827, 10.857], [7.486, 5.762, 8.827], [6.693, 7.176, 8.713], [5.198, 10.013, 6.189], [8.273, 0.322, 9.99], [8.448, 8.192, 6.626], [7.726, 5.232, 10.317], [0.71, 2.113, 17.079], [10.499, 6.681, 6.225], [5.989, 3.708, 5.502], [3.884, 3.406, 10.124], [10.253, 5.804, 10.576], [3.377, 1.341, 7.442], [8.384, 0.552, 16.041], [1.363, 6.176, 6.965], [9.937, 0.085, 12.626], [5.959, 2.256, 6.252], [6.212, 8.807, 12.404], [1.162, 3.162, 7.328], [6.44, 9.789, 7.21], [9.068, 4.386, 12.454], [1.212, 6.348, 10.191], [9.423, 0.201, 11.111], [8.837, 1.728, 7.473], [5.156, 6.067, 6.133], [8.263, 9.516, 9.029], [6.666, 4.734, 7.872], [5.213, 7.354, 9.33], [1.171, 5.282, 13.853], [4.788, 8.552, 5.586], [4.446, 4.649, 12.355], [4.796, 6.013, 10.122], [4.737, 2.256, 7.352], [6.801, 0.354, 10.685], [1.644, 3.34, 8.884], [6.424, 5.077, 6.278], [7.595, 0.758, 14.63], [4.482, 0.014, 12.036], [2.574, 1.709, 14.031], [9.049, 7.168, 19.445], [8.926, 6.031, 8.143], [8.643, 1.626, 9.08], [3.774, 10.405, 6.858], [3.895, 4.868, 10.87], [8.886, 5.605, 11.426], [4.245, 7.67, 8.09], [7.83, 5.786, 5.778], [5.157, 8.76, 10.109], [1.404, 4.589, 6.642], [9.524, 4.261, 19.055], [9.847, 6.177, 16.058], [8.938, 6.659, 6.633], [8.978, 0.225, 6.861], [2.813, 8.355, 13.165], [2.813, 1.052, 8.94], [2.362, 5.402, 10.837], [2.591, 2.431, 9.87], [1.976, 2.046, 11.315], [1.393, 8.049, 12.47], [8.4, 6.948, 12.202], [8.029, 9.513, 7.418], [4.199, 6.905, 20.643], [9.558, 1.56, 24.203], [4.31, 9.393, 23.102], [0.811, 7.954, 24.627], [6.059, 1.558, 24.204], [7.823, 3.095, 19.45], [9.558, 6.809, 24.202], [4.443, 5.526, 16.221], [2.56, 8.277, 22.81], [7.808, 9.396, 23.105], [2.559, 6.806, 24.199], [4.348, 4.364, 20.907], [0.805, 5.514, 24.569], [0.809, 4.143, 23.1], [9.708, 5.63, 20.536], [7.804, 5.516, 24.576], [2.487, 0.35, 20.504], [0.75, 9.686, 20.959], [7.81, 2.708, 24.629], [5.985, 9.771, 19.01], [6.059, 3.029, 22.814], [3.512, 9.543, 15.504], [7.81, 7.958, 24.63], [4.308, 7.954, 24.628], [7.807, 4.146, 23.104], [6.363, 7.184, 19.354], [6.003, 0.591, 20.5], [9.917, 0.56, 17.202], [4.086, 1.674, 20.374], [2.559, 3.026, 22.808], [4.307, 2.705, 24.628], [4.307, 8.445, 19.247], [7.804, 0.267, 24.578], [9.547, 0.307, 22.618], [6.24, 10.375, 14.583], [2.568, 7.252, 18.686], [0.811, 2.705, 24.627], [2.554, 0.302, 22.617], [2.512, 5.732, 20.415], [7.856, 9.709, 20.854], [0.845, 6.852, 20.546], [4.41, 3.137, 19.012], [0.515, 6.722, 17.062], [6.186, 2.013, 19.006], [9.095, 1.644, 18.787], [0.809, 9.393, 23.101], [9.557, 8.281, 22.814], [6.054, 0.306, 22.618], [0.805, 0.264, 24.571], [4.309, 4.144, 23.101], [2.555, 5.552, 22.616], [2.86, 9.881, 18.828], [9.351, 7.374, 15.11], [6.059, 6.806, 24.203], [6.053, 5.555, 22.616], [5.874, 5.684, 20.568], [7.527, 2.32, 14.321], [9.635, 9.68, 18.775], [4.309, 0.263, 24.573], [7.75, 4.654, 20.926], [6.06, 8.279, 22.814], [4.334, 9.684, 21.01], [9.546, 5.556, 22.617], [4.511, 9.39, 13.725], [9.572, 0.476, 20.509], [9.558, 3.03, 22.814], [2.559, 1.557, 24.201], [7.729, 8.629, 18.907], [4.308, 5.512, 24.572], [6.079, 4.526, 18.836], [8.585, 5.285, 16.587], [0.859, 4.378, 20.972], [2.618, 4.303, 18.94], [0.903, 1.566, 20.104], [4.739, 7.85, 17.388], [0.342, 9.26, 12.815], [0.913, 9.902, 16.663], [6.825, 5.602, 14.565], [8.318, 4.175, 14.297], [0.586, 8.081, 18.836], [7.85, 1.799, 20.955], [3.764, 2.261, 17.43], [7.617, 7.969, 13.938], [2.518, 5.724, 14.635], [6.41, 6.219, 16.949], [10.477, 5.025, 14.988], [8.598, 10.37, 13.573], [2.931, 7.356, 16.255], [7.543, 8.142, 17.027], [0.818, 3.234, 18.864], [4.686, 5.556, 14.089], [5.177, 7.602, 14.533], [0.178, 1.438, 13.108], [2.593, 0.948, 16.158]]}, "structure_after_r2SCAN": {"cell_angstrom": [10.5, 10.5, 30.0], "elements": "Si O O O O O O Si O Si O O Si O Si Si O O O O O O O Si O Si Si Si O Si O O Si O Si O O O Si Si O O O O O O Si Si O O O O O O Si Si O O O O O Si Si O O O O Si O Si O Si O Hf Hf O Hf Hf Hf O O Hf Hf O O Hf Hf O Hf O O O O O O O Hf O Hf Hf O O O Hf O O O O O O Hf O O Hf O O O Hf O O O Hf O O O Hf O Hf O O O O O O O Hf Hf O Hf Hf O O O O O O O O O O In In O O Th O Th O O Th O In In O O Th", "tags": "0001010101010001011001101010100111000001011010011110001100101100101111101222212122212212112121222111122122112211111112222221122111212121122121111111111111111111111111", "positions_angstrom": [[4.192, 7.309, 6.492], [10.113, 2.678, 7.168], [5.676, 0.878, 5.37], [1.397, 3.796, 13.102], [7.445, 2.252, 6.876], [0.833, 6.576, 13.077], [2.158, 2.069, 6.647], [5.659, 9.822, 11.193], [2.629, 6.923, 6.265], [1.616, 2.195, 12.892], [1.363, 6.406, 8.593], [1.359, 7.804, 10.873], [7.486, 5.762, 8.827], [6.693, 7.176, 8.713], [5.198, 10.013, 6.189], [8.272, 0.323, 9.982], [8.448, 8.192, 6.626], [7.728, 5.205, 10.31], [0.71, 2.131, 16.971], [10.499, 6.681, 6.225], [5.989, 3.708, 5.502], [3.878, 3.392, 10.13], [10.29, 5.685, 10.591], [3.377, 1.341, 7.442], [8.396, 0.501, 16.027], [1.363, 6.176, 6.965], [9.904, 0.064, 12.622], [5.959, 2.256, 6.252], [6.179, 8.818, 12.399], [1.162, 3.162, 7.328], [6.44, 9.789, 7.21], [9.02, 4.344, 12.474], [1.21, 6.316, 10.188], [9.424, 0.17, 11.102], [8.837, 1.728, 7.473], [5.156, 6.067, 6.133], [8.263, 9.516, 9.029], [6.666, 4.734, 7.872], [5.213, 7.354, 9.33], [1.271, 5.215, 13.839], [4.788, 8.552, 5.586], [4.489, 4.632, 12.338], [4.813, 6.008, 10.119], [4.737, 2.256, 7.352], [6.806, 0.355, 10.69], [1.644, 3.34, 8.884], [6.424, 5.077, 6.278], [7.553, 0.77, 14.647], [4.473, 0.034, 12.016], [2.568, 1.611, 14.078], [9.023, 7.242, 19.37], [8.926, 6.031, 8.143], [8.643, 1.626, 9.08], [3.774, 10.405, 6.858], [3.915, 4.858, 10.859], [8.901, 5.535, 11.406], [4.245, 7.67, 8.09], [7.83, 5.786, 5.778], [5.149, 8.761, 10.109], [1.404, 4.589, 6.642], [9.625, 4.359, 19.083], [9.913, 6.097, 16.01], [8.938, 6.659, 6.633], [8.978, 0.225, 6.861], [2.756, 8.41, 13.157], [2.813, 1.052, 8.94], [2.391, 5.419, 10.85], [2.585, 2.42, 9.87], [1.997, 1.986, 11.324], [1.345, 8.028, 12.481], [8.467, 6.924, 12.148], [8.029, 9.513, 7.418], [4.219, 7.081, 20.619], [9.608, 1.815, 24.205], [4.361, 9.649, 23.104], [0.862, 8.21, 24.628], [6.11, 1.814, 24.205], [7.866, 3.265, 19.448], [9.608, 7.065, 24.204], [4.606, 5.521, 16.241], [2.61, 8.532, 22.811], [7.858, 9.652, 23.107], [2.61, 7.061, 24.201], [4.379, 4.552, 20.9], [0.856, 5.769, 24.57], [0.86, 4.398, 23.102], [9.76, 5.804, 20.51], [7.854, 5.771, 24.577], [2.539, 0.53, 20.473], [0.81, 9.951, 21.005], [7.861, 2.964, 24.631], [6.033, 9.948, 18.987], [6.11, 3.284, 22.816], [3.49, 9.538, 15.52], [7.861, 8.213, 24.631], [4.359, 8.21, 24.63], [7.858, 4.401, 23.105], [6.386, 7.381, 19.415], [6.041, 0.757, 20.481], [9.88, 0.64, 17.224], [4.127, 1.865, 20.397], [2.61, 3.282, 22.81], [4.358, 2.96, 24.629], [4.372, 8.593, 19.196], [7.855, 0.522, 24.58], [9.598, 0.562, 22.62], [6.183, 10.417, 14.603], [2.647, 7.422, 18.602], [0.862, 2.96, 24.629], [2.605, 0.557, 22.619], [2.522, 5.946, 20.371], [7.884, 9.913, 20.878], [0.856, 7.078, 20.352], [4.442, 3.302, 19.024], [0.58, 6.652, 17.006], [6.216, 2.185, 19.014], [9.084, 1.769, 18.736], [0.86, 9.648, 23.103], [9.608, 8.536, 22.816], [6.105, 0.561, 22.619], [0.856, 0.519, 24.572], [4.36, 4.399, 23.102], [2.606, 5.807, 22.618], [2.979, 10.095, 18.788], [9.331, 7.285, 15.109], [6.11, 7.062, 24.204], [6.104, 5.81, 22.618], [5.909, 5.857, 20.568], [7.47, 2.351, 14.444], [9.636, 9.821, 18.85], [4.36, 0.519, 24.575], [7.8, 4.839, 20.927], [6.111, 8.535, 22.816], [4.385, 9.864, 21.001], [9.597, 5.811, 22.618], [4.491, 9.417, 13.703], [9.624, 0.661, 20.503], [9.609, 3.286, 22.816], [2.61, 1.812, 24.202], [7.77, 8.776, 18.931], [4.359, 5.768, 24.574], [6.134, 4.697, 18.839], [8.656, 5.171, 16.54], [0.93, 4.641, 21.006], [2.645, 4.492, 18.917], [0.965, 1.752, 19.99], [4.858, 7.892, 17.381], [0.224, 9.181, 12.862], [0.89, 9.834, 16.906], [6.896, 5.674, 14.544], [8.351, 4.173, 14.342], [0.627, 8.218, 18.527], [7.919, 2.004, 20.953], [3.683, 2.36, 17.524], [7.67, 7.96, 13.829], [2.641, 5.622, 14.606], [6.547, 6.301, 16.963], [10.584, 4.958, 14.978], [8.54, 10.418, 13.552], [3.089, 7.31, 16.194], [7.625, 8.227, 17.074], [0.902, 3.373, 18.68], [4.799, 5.523, 14.066], [5.113, 7.605, 14.505], [0.191, 1.383, 13.113], [2.629, 0.917, 16.252]]}, "run_times": ["melt and quench of 2 cells with the learned potential PET-MAD, 64 runs (166 atoms): 2,127 to 7,478 s each on 4 vCPUs (AMD EPYC, Intel Xeon).", "r²SCAN relaxation, 128 runs (166 atoms): 109 to 1,569 s each on 16 vCPUs (AMD EPYC, Intel Xeon).", "HSE06 single point, 4 runs (166 atoms): 486 to 1,029 s each on 16 vCPUs (AMD EPYC, Intel Xeon)."]}